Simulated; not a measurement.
{"formula": "Y2Mg15Zn2", "space_group": "R-3m", "property": "electric field gradients and quadrupole couplings", "method": {"name": "r²SCAN", "program": "dft", "known_error": "In our tests on 74 crystals, 83 quadrupole couplings of various elements lay typically 10% from the measured ones, and within 25% four times in five, though small ones can be far off."}, "notes": ["The gradients are for atoms at rest. Vzz is the tensor's principal value of largest size. A coupling is the size of eQVzz/h, for the isotope's tabulated quadrupole moment Q (Stone, IAEA, INDC(NDS)-0833, 2021). A site's number counts its element's sites in the structure's order."], "caution": "Some of these results are doubtful; see the notes after them.", "structure": {"cell": {"a": 10.017, "c": 15.003}, "sites": [["Y", "6c", 0, 0, 0.3196], ["Mg", "9d", 0.5, 0, 0.5], ["Mg", "18f", 0.3003, 0, 0], ["Mg", "18h", 0.1647, 0.8353, 0.4857], ["Zn", "6c", 0, 0, 0.0938]], "relaxed_in": "r²SCAN", "starting_structure": "a guess, made by putting other elements into a known structure and scaling its cell"}, "values": {"sites": {"Y": {"Vzz_1e21_V_per_m2": 1.24, "asymmetry": 0.0}, "Mg1": {"Vzz_1e21_V_per_m2": 0.77, "asymmetry": 0.13, "isotope": "25Mg", "quadrupole_coupling_size_MHz": 3.7, "highest_NQR_line_MHz": 1.11}, "Mg2": {"Vzz_1e21_V_per_m2": 0.93, "asymmetry": 0.75, "isotope": "25Mg", "quadrupole_coupling_size_MHz": 4.49, "highest_NQR_line_MHz": 1.24}, "Mg3": {"Vzz_1e21_V_per_m2": -0.89, "asymmetry": 0.73, "isotope": "25Mg", "quadrupole_coupling_size_MHz": 4.26, "highest_NQR_line_MHz": 1.18}, "Zn": {"Vzz_1e21_V_per_m2": -2.01, "asymmetry": 0.0, "Vzz_axis": "along c (towards a neighbouring Zn)", "isotope": "67Zn", "quadrupole_coupling_size_MHz": 5.92, "highest_NQR_line_MHz": 1.77}}}, "ground_state": {"method": "r²SCAN", "program": "dft", "energy_above_hull_meV_per_atom": 94, "magnetic_order": "none"}, "notes_on_the_results": {"notes": ["At Zn, a coarser mesh of k-points changes the gradient by 8%.", "At Y, Mg1, Mg2 and Mg3, a coarser mesh of k-points may change the gradient by up to a quarter, or by 0.04 × 10²¹ V/m² where it is small."]}, "run_times": {"this_property": ["r²SCAN single point with electric field gradients, 2 runs (19 atoms): 10 s (200 k-points) and 23 s (500 k-points) on 16 vCPUs (Intel Xeon)."]}}